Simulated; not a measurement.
{"formula": "BiInTe", "space_group": "Pnma", "property": "refractive index and optical absorption", "method": {"name": "r²SCAN with spin–orbit coupling, by independent particles, with the shift that would give HSE06's gap without the coupling, and without excitons, local fields or phonons", "program": "dft", "known_error": "In our tests it missed 15 measured gaps of compounds of Tl, Pb or Bi by 0.4 eV on average, mostly too low, and eight refractive indices were 4% too high."}, "notes": ["Each transition is smeared by 0.1 eV, which limits how well an onset is placed.", "The remaining notes are on the crystal's structure and ground state.", "The ground state's two gaps alone don't show whether spin–orbit coupling has inverted the bands.", "Without spin–orbit coupling, the gap in r²SCAN+rVV10 of a compound of Pb, Bi or Po can be far wider than the real one, as it is in PbTe and Bi₂Te₃.", "With spin–orbit coupling a gap in r²SCAN+rVV10 is usually too narrow, unless the bands are inverted, so it needn't be nearer the real one than the gap without."], "values": {"refractive_index_at_long_wavelengths": 4.22, "electronic_permittivity": 17.9, "refractive_index_at_589_nm": 4.35, "refractive_index_at_589_nm_by_polarisation": {"along a": 5.01, "along b": 3.83, "along c": 4.14}, "birefringence_at_long_wavelengths": 0.932, "birefringence_at_589_nm": 1.183, "abbe_number": null, "onset_of_direct_absorption_at_1_per_μm_eV": 0.47, "onset_above_band_gap_eV": 0.01, "onset_of_direct_absorption_at_10_per_μm_eV": 1.02, "direct_absorption_at_589_nm_per_μm": 34, "efficiency_of_an_ideal_solar_cell_0.5_μm_thick_by_direct_absorption_percent": 12.6}, "structure": {"cell": {"a": 17.417, "b": 4.414, "c": 5.393}, "sites": [["Bi", "4c", 0.0322, 0.25, 0.1655], ["In", "4c", 0.1699, 0.25, 0.8651], ["Te", "4c", 0.3261, 0.25, 0.0216]], "relaxed_in": "r²SCAN+rVV10", "starting_structure": "a calculated one from the Open Quantum Materials Database"}, "ground_state": {"method": "r²SCAN+rVV10", "program": "dft", "energy_above_hull_meV_per_atom": 0, "magnetic_order": "none"}, "notes_on_the_results": {"notes": ["Every transition is moved up by 0.16 eV, which without the coupling would make the least direct gap 0.97 eV, as in HSE06. The coupling narrows r²SCAN's least direct gap by 0.50 eV, to 0.30 eV, which the shift makes 0.46 eV. The band gap is taken as 0.46 eV too, since the change in r²SCAN's would leave the one in HSE06 at 0.47 eV, above that direct gap.", "Some polarisation reaches 1 per μm at 0.46 eV, and at 0.73 eV all of them do, a spread of 0.27 eV. By axis, it is first reached at 0.46 eV along a, 0.58 eV along b and 0.73 eV along c.", "Up to 7 eV, the mean ε₂, smoothed, has a peak of 17 at 2.5 eV.", "Light of 589 nm lies above the direct gap, so the index there is the real part of a complex one, which we haven't tested and which can change fast with the wavelength. The mean index doesn't rise from 656 nm to 486, where it is 4.20 and 3.73, so it has no Abbe number.", "Sunlight (AM1.5G) offers 66.8 mA/cm² above the band gap of 0.46 eV, of which a film 500 nm thick on a mirror, with no reflection at its front, absorbs 65.1. With only the radiative loss of a perfect absorber with that gap, a film's efficiency would be 12.6%.", "Without the coupling, by the same functional and shift, absorption would reach 1 per μm at 1.05 eV, which is 0.09 eV above its band gap of 0.96 eV; the spread between polarisations would be 0.46 eV; at 589 nm the absorption would be 27 per μm and the index 4.97; a film's efficiency would be 28.3%.", "HSE06's own gap with the coupling is 0.35 eV, where this spectrum takes 0.46."]}, "run_times": {"this_property": ["r²SCAN single point, 2 runs (12 atoms): 11 s (24 k-points) and 23 s (112 k-points) on 4 vCPUs (AMD EPYC).", "r²SCAN single point with band energies (12 atoms, 60 k-points, bands at 84 k-points): 13 s on 16 vCPUs (Intel Xeon).", "r²SCAN single point with band energies (12 atoms, 60 k-points, bands at 11 k-points): 18 s on 4 vCPUs (AMD EPYC).", "HSE06 single point with band energies (12 atoms, 36 k-points, bands at 4 k-points): 30 s on 32 vCPUs (AMD EPYC).", "r²SCAN+SOC single point with band energies (12 atoms, 40 k-points, with a search for the band edges over many further k-points): 18 s on 16 vCPUs (AMD EPYC).", "r²SCAN+SOC ground state and band symmetries (12 atoms, 72 k-points): 1.9 min on 16 vCPUs (AMD EPYC).", "r²SCAN+SOC single point with independent-particle optics (12 atoms, 144 k-points, 1,152-point k-mesh for the optics, 142 empty bands): 31 min on 32 vCPUs (AMD EPYC).", "r²SCAN single point with independent-particle optics (12 atoms, 144 k-points, 1,152-point k-mesh for the optics, 71 empty bands): 2.4 min on 16 vCPUs (AMD EPYC).", "r²SCAN single point with independent-particle optics (12 atoms, 100 k-points, 71 empty bands): 13 min on 4 vCPUs (AMD EPYC).", "Together these used 19 vCPU-hours."]}}